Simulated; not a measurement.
{"step": "TiCpNCl* → TiCpN* + Cl*", "abbreviations": {"Cp": "cyclopentadienyl, C5H5"}, "face": "TiN(100)", "about": "Part of a network of reactions for the thermal atomic layer deposition of TiN on itself. The slab was cut from the crystal at rev-vdW-DF2's lattice (a = 4.230 Å), and is 6.4 Å thick, with its lowest 50% of atoms held and N and Ti outermost. In rev-vdW-DF2 it had the lowest surface energy of 6 endings with the film's own formula, of 6 low-index faces that aren't polar, each in its smallest cell. In rev-vdW-DF2's tests of this slab with Cl, CO and an adatom, a finer k-mesh than the energies' moved an energy of adsorption by up to 0.03 eV (1.4%), a wider cell (where the site was the same) by 0.010 eV (0.5%), and more held layers by 0.12 eV (6.2%), where the percentages are of those energies' mean size. Its low work function can bring the program's warning of density in the vacuum, but 7.5 Å more vacuum moved the energies of NH₃, NH₂ and Br by under 0.001 eV (0.1% of their binding). Vibrations are taken on a rigid slab, so by the reduced mass the stretch of a bond to one of its N, other than H's, can be a quarter or more too low.", "method": "Plane-wave PAW DFT in our DFT code. rev-vdW-DF2 made the structures and vibrations, from starts that learned potentials proposed, and r²SCAN+rVV10, optB88-vdW and RPBE are single points on those structures. optB88-vdW is close kin to rev-vdW-DF2, so their agreement shows little, and RPBE has no dispersion, so it binds large fragments too weakly. A star marks what is adsorbed. Each fragment is alone in its cell on a clean face, where a film that grows is crowded and rough. Energies are electronic, with no zero-point energy unless they say so. The slab is Ti48N48, with its lowest 48 atoms held, in a cell of 1.07 nm² by 25 Å, with a dipole correction. Its k-mesh is 2×2 shifted for structures and 3×3 for energies, which are extrapolated from a Gaussian smearing of 0.2 eV. Each energy had a search for lower electronic states. rev-vdW-DF2's also tested for a magnet, and the other methods have spin only where it found one. Wavenumbers are with the slab held still, so by the reduced mass the stretch of a bond to one of its atoms is too low, by up to about half where that atom is much the lighter. Reactants and products are each at their lowest found, and apart, from runs that aren't among those timed here. Atoms count as bonded within 1.22 times the sum of their covalent radii plus 0.1 Å, and hollows of different stacking aren't told apart.", "search": "The learned potential PET-MAD began 18 scans and 40 guesses with the bonds half made, and refined the lowest, which it also tried at 24 other places. Another learned potential climbed from 32 copies of the lowest tops. DFT tried 3 of the lowest paths, and a lower one may exist. Moves between sites and conformers are taken to be faster than the step. One calculator jumped between all these structures, which is the likely cause of any warning on its trajectory's energy.", "known_errors": ["Against 15 barriers of small molecules on Ru, Rh, Ir and NiAl, derived from measurements (three are those of functionals that match molecular beams, one of them RPBE), the mean absolute error was 0.41 eV (46% of the mean size) in rev-vdW-DF2, 0.50 (55%) in r²SCAN+rVV10, 0.35 (39%) in optB88-vdW and 0.16 (18%) in RPBE. On average rev-vdW-DF2 put the 7 from the gas 0.56 eV (77%) too low, the 5 splittings on the surface 0.29 eV (31%) too low and the 3 recombinations 0.28 eV (22%) too high. In rev-vdW-DF2, 29 differences between them of over 0.2 eV (0.87 on average) were 58% off, and 86% had the right sign. So rev-vdW-DF2 missed our pass mark (0.2 eV and 25%, with differences under 50% off and 85% right in sign). RPBE met it. Trends between faces are barely tested. No measured case had a halogen, a precursor or a large ligand, or was on Mo or a silicide.", "In all 26 whole reactions that were checked against tabulated enthalpies (of metal halides, carbonyls and RuO₄), all four methods put the way from the gaseous precursor to the film too far uphill, by a mean 1.6 to 1.9 eV a molecule (47% to 57% of the mean size). Their spread doesn't show this error, and how it's shared among the steps is unknown.", "A random 162 steps were searched again on PET-MAD alone, about three times as hard and from another seed. In rev-vdW-DF2 its top was over 0.1 eV lower (about 14% of a typical barrier) in 24, and that much higher in 11. Only 10 of the lower ones were converged saddles that lead to the products, and those were at most 0.5 eV lower.", "As a test of the program alone, VASP made r²SCAN+rVV10 single points on the same structures for 1099 steps of smaller fragments without spin. Its barriers differed from our DFT code's by a mean 0.004 eV (0.6% of their mean size), and by at most 0.03."], "outcome": "The top is a saddle that was converged on DFT's forces, with a negative curvature along its mode. DFT relaxations from its two sides gave the structures before and after it. Those could stop at 0.05 eV/Å, so either may be a shelf and no true minimum.", "top_above_the_reactants_eV": {"rev-vdW-DF2": 1.19, "r²SCAN+rVV10": 1.23, "optB88-vdW": 1.16, "RPBE": 1.07, "range": "0.16 eV, 14% of their mean size (0.07 eV without RPBE)"}, "reaction_energy_eV": {"rev-vdW-DF2": 0.93, "r²SCAN+rVV10": 0.78, "optB88-vdW": 0.88, "RPBE": 0.65, "range": "0.28 eV, 35% of their mean size (0.15 eV without RPBE)", "signs": "agree"}, "rates": {"about": "By transition-state theory, at kT/h over the highest in free energy of the top and the two sides, with no tunnelling, diffusion or count of equivalent paths. Where two fragments meet, a constant is per site, and is to be multiplied by both coverages. The adsorbate's atoms vibrate harmonically on a rigid slab, with imaginary modes and those under 50 cm⁻¹ raised to that, which understates the entropy of what is loosely bound.", "°C": [200, 300, 400], "forward": {"rev-vdW-DF2_zero_point_change_to_the_top_eV": -0.03, "rev-vdW-DF2_prefactor_over_the_top_at_300_°C_per_s": "1.2e+13", "log10_rate_constant_per_s": {"rev-vdW-DF2": [0.7, 2.9, 4.4], "r²SCAN+rVV10": [0.3, 2.5, 4.1], "optB88-vdW": [1.0, 3.2, 4.7], "RPBE": [1.9, 3.9, 5.3], "range": [1.6, 1.4, 1.2], "range_without_RPBE": [0.7, 0.7, 0.6]}}, "backward": {"rev-vdW-DF2_zero_point_change_to_the_top_eV": -0.01, "rev-vdW-DF2_prefactor_over_the_top_at_300_°C_per_s": "2.5e+12", "log10_rate_constant_per_s": {"rev-vdW-DF2": [9.6, 10.1, 10.5], "r²SCAN+rVV10": [7.7, 8.6, 9.1], "optB88-vdW": [9.5, 10.0, 10.4], "RPBE": [7.9, 8.7, 9.3], "range": [1.9, 1.5, 1.4], "range_without_RPBE": [1.9, 1.5, 1.4]}}}, "in_rev-vdW-DF2": {"apart": {"TiCpNCl*": "Ti to 1 N and 4 Ti; Cl to 1 Ti; N to 1 Ti", "TiCpN*": "Ti to 1 N and 4 Ti; N to 1 Ti", "Cl*": "Cl to 1 Ti"}, "along_the_path": {"before": {"eV_against_the_top_on_the_structures_mesh": -1.21, "parting_Ti1–Cl12_Å": 2.38, "bonded": "Ti to 1 N and 4 Ti; Cl to 1 Ti; N to 1 Ti"}, "top": {"eV_against_the_top_on_the_structures_mesh": 0.0, "parting_Ti1–Cl12_Å": 3.58, "bonded": "Ti to 1 N and 4 Ti; Cl to 1 Ti; N to 1 Ti"}, "after": {"eV_against_the_top_on_the_structures_mesh": -0.13, "parting_Ti1–Cl12_Å": 4.78, "bonded": "Ti to 1 N and 4 Ti; Cl to 1 Ti; N to 1 Ti"}}, "at_the_top": {"bonds_to_the_slab_Å": {"Ti1–N(s)": [2.05], "Ti1–Ti(s)": [2.75, 2.89, 3.29, 3.4], "Cl12–Ti(s)": [2.47], "N13–Ti(s)": [1.85]}, "own_bonds_Å": {"Ti1–C2": 2.37, "Ti1–C4": 2.36, "C2–C4": 1.42, "Ti1–C6": 2.41, "C4–C6": 1.42, "Ti1–C8": 2.48, "C6–C8": 1.43, "Ti1–C10": 2.45, "C2–C10": 1.42, "C8–C10": 1.42, "Ti1–N13": 1.76}, "bader_charge_e": -0.82, "bader_charges_e": {"Ti1": 1.6, "C2": -0.15, "C4": -0.13, "C6": -0.17, "C8": -0.21, "C10": -0.14, "Cl12": -0.69, "N13": -1.18}, "work_function_eV": {"clean": 3.17, "with_it": 4.02}, "d_band_centre_of_the_bonded_atoms_when_clean_eV": 0.79, "largest_move_of_a_slab_atom_Å": 0.36, "wavenumbers_cm-1": "73i 45 72 75 92 103 157 184 209 220 262 295 378 584 599 602 764 769 791 798 825 829 875 881 990 997 1037 1052 1111 1237 1339 1350 1412 1418 3045 3124 3129 3142 3155", "structure_Å": "Ti1 0.00 0.00 2.10; C2 0.59 -0.76 4.26; H3 1.16 -0.06 4.88; C4 -0.82 -0.81 4.16; H5 -1.53 -0.17 4.68; C6 -1.15 -1.80 3.20; H7 -2.15 -2.11 2.91; C8 0.07 -2.39 2.74; H9 0.15 -3.30 2.13; C10 1.14 -1.74 3.39; H11 2.20 -1.95 3.25; Cl12 2.97 1.98 2.37; N13 -0.72 1.60 2.04; Ti(s) -2.46 -0.73 -0.13; Ti(s) 0.11 -2.44 -0.11; Ti(s) -0.77 1.84 0.20; Ti(s) 1.85 0.15 -0.12; N(s) -0.30 -0.32 0.09; Ti(s) 3.41 2.60 0.02"}}, "run_times": ["a search for a fragment's poses with the learned potential PET-MAD (109 atoms): 657 s on 16 vCPUs (Intel Xeon).", "a search for a step's saddles with the learned potential PET-MAD (109 atoms): 680 s on 16 vCPUs (AMD EPYC).", "rev-vdW-DF2 search for a saddle and its ends in our DFT code, with the learned potential PET-MAD choosing the steps, 2 runs (109 atoms): 956 to 3,022 s each on 16 vCPUs (AMD EPYC, Intel Xeon).", "rev-vdW-DF2 relaxation of a slab in our DFT code (96 atoms): 72 s on 16 vCPUs (Intel Xeon).", "rev-vdW-DF2 single point on a slab in our DFT code, with a search for lower electronic states, 3 runs (96 to 109 atoms): 53 to 1,532 s each on 16 vCPUs (AMD EPYC, Intel Xeon).", "r²SCAN+rVV10 single point on a slab in our DFT code, with a search for lower electronic states, 2 runs (96 to 109 atoms): 141 to 458 s each on 16 vCPUs (AMD EPYC, Intel Xeon).", "optB88-vdW single point on a slab in our DFT code, with a search for lower electronic states, 2 runs (96 to 109 atoms): 53 to 62 s each on 16 vCPUs (AMD EPYC).", "RPBE single point on a slab in our DFT code, with a search for lower electronic states, 2 runs (96 to 109 atoms): 57 to 125 s each on 16 vCPUs (AMD EPYC, Intel Xeon).", "searches for saddles and their ends with a learned potential, and not DFT (109 atoms): 22 s on one shared H100.", "rev-vdW-DF2 force constants of an adsorbate by finite differences in our DFT code, 3 runs (109 atoms): 333 to 902 s each on 16 vCPUs (AMD EPYC)."]}